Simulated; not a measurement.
{"formula": "BeO", "space_group": "P4_2/mnm", "property": "point defect", "of": {"defect": "Be vacancy"}, "method": {"name": "r²SCAN supercell at one k-point, searched from several starting structures in PBEsol, corrected for its size, and set against HSE06's band edges", "program": "VASP 6.6.1, with our DFT code for the band edges and the permittivity, and pydefect 0.10.1 for the correction", "known_error": "This sort of defect wasn't checked systematically, but donors' levels deeper than 0.1 eV were 0.4 eV from measured ones on average, and anion vacancies' 0.6 eV, and localised holes were up to 0.8 eV too deep; formation energies were 0.5 eV off for Schottky and Frenkel pairs, nearly all in halides, and a like calculation of neutral oxygen vacancies was 0.8 eV off."}, "notes": ["Charges from +4 to −2 were calculated, in a supercell of 128 atoms whose images lie 10.7 Å apart. There, at one mean-value k-point, away from Γ, VASP relaxed 47 defect structures with PBEsol, and then, with r²SCAN, the best at each charge that the defect held. A relaxation stops, often at its first step in the second functional, once it is predicted to gain under 4 meV more in the first or 8 meV in the second, and that gain is counted. One that runs out of steps may have up to 50 meV left. The size correction (after Kumagai and Oba) uses a static permittivity of 5.7 to 7.3 by axis.", "The remaining notes are on the crystal's structure and ground state.", "A real form can lie above another if it is made at high pressure or temperature. DFT can also misrank two forms, as r²SCAN puts rutile above anatase, and hcp Co above bcc.", "The gap in r²SCAN is typically 20 to 30% too narrow, by our tests."], "caution": "Some of these results are doubtful; see the notes after them.", "values": {"host_band_gap_eV": 9.14, "stable_charges": null, "transition_levels": [{"charges": "0/-1", "above_valence_band_eV": null, "below_conduction_band_eV": null}, {"charges": "-1/-2", "above_valence_band_eV": 3.42, "below_conduction_band_eV": 5.72, "kind": "hole localised at the defect"}], "formation_energy_with_fermi_level_at_valence_band_top_eV": {"+3": 2.69, "+2": 2.86, "0": null, "-1": 5.88, "-2": 9.3}, "formation_energy_with_fermi_level_in_mid_gap_eV": 0.17, "growth_for_these_energies": {"favours_the_defect": "most", "chemical_potentials_from_elements_at_0_K_eV": {"Be": -4.83}, "in_equilibrium_with": ["O₂ gas at 1000 K and 1 bar"]}, "opposite_growth": {"chemical_potentials_from_elements_at_0_K_eV": {"Be": 0.0}, "in_equilibrium_with": ["elemental Be"], "adds_to_formation_energy_eV": 4.82}, "unpaired_electrons": {"-1": 1, "-2": 0}, "capture_of_a_carrier": {"charge_before": -1, "captures": "electron", "zero_phonon_line_eV": 5.72, "relaxation_energy_eV": 1.4, "mean_phonon_energy_meV": 112, "huang_rhys_factor": 12.6, "classical_barrier_to_nonradiative_capture_eV": 3.31, "emission_peak_if_radiative_eV": 4.31, "emission_width_at_300_K_eV": 0.95}}, "structure": {"cell": {"a": 4.604, "c": 2.683}, "sites": [["Be", "4f", 0.1733, 0.1733, 0], ["O", "4g", 0.1889, 0.8111, 0]], "relaxed_in": "r²SCAN", "starting_structure": "a calculated one from the Materials Project"}, "ground_state": {"method": "r²SCAN", "program": "our DFT code", "energy_above_hull_meV_per_atom": 15, "magnetic_order": "none"}, "notes_on_the_results": {"notes": ["Aligned by the mean electrostatic potential, HSE06's valence-band top lies 0.88 eV below r²SCAN's, and its conduction-band bottom 0.15 eV above r²SCAN's, whose gap is 8.10 eV with the supercell's settings. Unless it is said below, a deep level stays put while those edges move, so its depth changes by that edge's shift.", "At the level (−1/−2) the hole is localised on a single O (one with 3 Be neighbours). Its energy is taken from the orbital that it empties, in the distorted cell with that orbital filled, since r²SCAN would spread it out, and moves with the valence-band top from r²SCAN to HSE06.", "At a charge of −2, its 4 nearest O (at first 1.61 to 1.67 Å away) move about 0.2 Å outwards. At a charge of +2, with two unpaired electrons and 85% of the atoms' spin on three O, one O atom nearby moves 1.5 Å, into the empty site, and then has 1 O at 1.39 Å. At a charge of +3, with one unpaired electron and 79% of the atoms' spin on two O, one O atom nearby moves 1.6 Å, into the empty site, and then has 2 O at 1.39 to 1.51 Å. At a charge of −1 the defect has the localised hole. 81% of its orbital is on one O. The O's 3 bonds to Be, of 1.52 to 1.55 Å, lengthen by between 0.11 and 0.14 Å.", "At a charge of −1 the defect can capture an electron from the conduction-band bottom, which frees 5.72 eV. The atoms then move, by 0.9 amu^½ Å in mass-weighted distance, and give 1.40 eV to phonons, so the emission peaks at 4.31 eV. Of that relaxation, 0.41 eV is the correction for the cell's size, mostly for the ions' polarisation beyond it. The motion and its forces are only those within the cell. By the forces that set off that motion, the phonons' mean energy is 112 meV, and so the Huang–Rhys factor is 13. That makes the band 0.93 eV wide at half its height in the cold, and 0.95 eV at 300 K. The two states' parabolas cross 3.3 eV up, which is the classical barrier to capture without light. Any error in HSE06's gap passes into these energies. Stiff modes rule the phonons' mean energy, so the Huang–Rhys factor is a lower bound. In our tests in GaN, this method's emission peaks were 0.15 to 0.9 eV too low.", "At a charge of 0 at least one starting structure didn't settle, or rearranged the whole cell, and is left out. At a charge of 0 or above, the vacancy's holes can bond the anions around it in many ways. So further starting structures brought those anions together, or moved one towards the empty site. The most promising new structures, if any, were also relaxed in r²SCAN, and count where it finds them clearly lower. A still lower one isn't ruled out.", "These further numbers aren't settled. States at a charge of +1 and 0 aren't counted, since this method can't put a further, loosely held hole on the same footing as the trapped first one. If they are counted, then by r²SCAN's own states, at +4, +3, +2, +1, 0, −1 and −2, without the trapped one, (+2/+1) lies 0.62 eV above the valence-band top, (+1/0) lies 1.23 eV above the valence-band top and (0/−1) lies 1.91 eV above the valence-band top.", "By this method a hole also traps itself in the perfect crystal, by 0.71 eV, so no more than the rest of its depth binds it to the defect. Whether a charge more positive than 0 is stable isn't known, since that turns on an energy that this method can't give.", "These numbers aren't settled, and are only for information. The charges that came out stable are +3, +2, −1 and −2. With the Fermi level at the valence-band top, the formation energy came out at 4.31 eV at a charge of +4 and 5.63 eV or less at 0. A bound isn't a run's energy, but that of the next charge with a weakly bound carrier added. Counted from the valence-band top, the runs put the level (+3/+2) at 0.18 eV and the level (+2/−1) at 1.01 eV.", "O₂ is taken as no richer than at 1000 K and 1 bar, and all else is at 0 K. With the Fermi level less than 4.49 eV below the conduction-band bottom its energy is below zero, so it would form until it had pushed the Fermi level back.", "The size correction reaches 2.2 eV, so the energy at a charge of +3 is less sure. Each charge's spin was chosen at a k-point that splits degenerate levels, and in PBEsol unless another came close there, so a higher one may be the true one. Only the nearest neighbours are listed, so longer bonds may be left out. HSE06 often makes so wide a gap too narrow, by a few tenths of an eV or, in the widest, by over 2 eV, so levels may lie further from one edge or both than is given, and one just inside the true gap may be missed. The edges' error also passes into the formation energies of charged states, and of those with a shallow or localised carrier.", "The remaining notes are on the crystal's structure and ground state.", "The crystal lies 15 meV per atom above another structure of this formula, a measured one (COD 9008861) in space group P6_3mc."]}, "run_times": {"this_property": ["Our DFT code, r²SCAN single point (8 atoms, 160 k-points): 4 s on 4 vCPUs (AMD EPYC).", "Our DFT code, HSE06 single point with band energies (8 atoms, 108 k-points, bands at 1 k-point): 7 s on 16 vCPUs (AMD EPYC).", "Our DFT code, r²SCAN single point with band energies (8 atoms, 539 k-points, bands at 4 k-points): 5 s on 4 vCPUs (AMD EPYC).", "Our DFT code, r²SCAN DFPT Γ-point phonons, permittivity and Born charges with their ground state (8 atoms, 160 k-points, further k-points of its own for the field's response): 12 s on 4 vCPUs (AMD EPYC).", "pydefect, finite-size charge corrections, 55 runs: 2 to 5 s each on 4 vCPUs, summing to 2.4 min.", "Its runs, timed or not, include those on the perfect crystal, and any on an element, but not those behind its hull of competing phases."]}}